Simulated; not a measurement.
{"molecule": "Cr(CO)5(PF3)", "what": "The cross section and rate for the ionisation of pentacarbonyl(trifluorophosphine)chromium by electrons, with its polarisability, in the gas", "formula": "C5CrF3O5P", "ligands": {"CO": "carbonyl", "PF3": "trifluorophosphine"}, "about": "Each species is calculated as one molecule in vacuum, in its lowest form found. Molecules are chosen to fill series, and some have never been made.", "series": ["The ions of Cr(CO)5L (L neutral), in the gas", "The ions of Cr(CO)ₙ(PF3), in the gas"], "method": {"structure": "The lowest form found of the neutral, a singlet, from starts that the learned potential OrbMol-v2 proposed. It was relaxed in ωB97X-D3(BJ), in PySCF.", "cross_section": "The binary-encounter-Bethe (BEB) model of Kim and Rudd (Phys. Rev. A 50, 3954), a formula with no fitted constant, on the binding and kinetic energies of Hartree–Fock orbitals from PySCF 2.15.1. Those are in def2-TZVP. The level with the largest share (50%) of the orbital that ωB97X-D3(BJ)'s ion lacks is moved to ωB97M-V's vertical ionisation energy, as is any that lies above that, and the others keep Hartree–Fock's energies, which are often too deep. The rates depend strongly on those levels, so they're rougher than the peak. It's the total over all the ions that a collision gives, but leaves out excitation followed by autoionisation. Orbitals of like energies are listed together. Atoms beyond Ne have that basis uncontracted, and SBKJC core potentials, after Huo and Kim (Chem. Phys. Lett. 319, 576). Ionisation from those cores is left out.", "on_G₀W₀'s_levels": "The same sum, on ωB97X-D3(BJ)'s orbitals in that basis, with their binding energies from PySCF's G₀W₀ (density-fitted, by analytic continuation), and with no level moved. Each estimates a band of the photoelectron spectrum, without spin–orbit coupling, though beyond about 20 eV a real band often breaks up into satellites. Levels that DFT puts deeper than 40 eV only keep DFT's energies, and are marked so. A level's make-up is Löwdin's, in the free atoms' orbitals.", "dipole_and_polarisability": "ωB97M-V without its VV10 term, in PySCF, with all electrons in x2c-TZVPPall and diffuse functions. The polarisability is the electronic part alone, from the dipole in small static fields."}, "checks_against_measurements": ["On 1 measured peak cross section of a transition metal's compound, BEB on Hartree–Fock's levels is off by 0.30 Å² (2.0%), but that is too few to judge. BEB on G₀W₀'s levels is off by 9.7%.", "The rates, and the cross sections away from the peak, aren't checked.", "On 23 measured first photoelectron bands of transition metals' compounds (mostly closed shells), G₀W₀ is off by a mean of 0.25 eV (2.6%) and at most 0.7 eV, which passes the limit of 5% that was set beforehand. Their deeper levels aren't checked.", "On 16 measured polarisabilities (of hydrides, halides, three metallocenes and OsO4), ωB97M-V is off by a mean of 0.31 Å³ (3.6%), which passes the limit of 6% that was set beforehand, as do its trends. It had no case like this one, so this counts as unchecked."], "doubts": ["Some of these results are doubtful; see the notes after them."], "vertical_ionisation_energy_eV": {"ωB97M-V": 8.43, "PBE0-D3(BJ)": 8.71, "r²SCAN-D4": 8.89, "B2GP-PLYP-D3(BJ)": 9.49}, "Hartree–Fock_orbitals_[binding_eV,kinetic_eV,electrons]": [[9.8, 90.1, 2, "moved to the ionisation energy"], [9.9, 91.3, 4], [14.1, 48.9, 2], [16.6, 54.6, 6], [17.0, 55.2, 2], [17.5, 55.0, 8], [18.0, 52.5, 8], [18.3, 49.6, 4], [18.6, 90.4, 2], [19.1, 85.8, 4], [19.8, 56.6, 2], [20.3, 81.3, 4], [21.5, 69.0, 2], [22.1, 71.8, 12], [23.4, 54.0, 2], [25.7, 61.2, 2], [41.4, 77.6, 10], [45.1, 104.7, 4], [46.5, 92.6, 2], [61.7, 83.2, 6], [96.8, 45.8, 2], [309.9, 436.2, 10], [562.4, 794.4, 10], [717.2, 1013.4, 6]], "BEB_cross_section_Å²": {"10 eV": 0.155, "12 eV": 0.606, "15 eV": 1.27, "20 eV": 3.25, "30 eV": 9.41, "50 eV": 16.2, "70 eV": 19.0, "100 eV": 20.1, "200 eV": 18.1, "500 eV": 11.7, "1000 eV": 7.41}, "its_peak": {"eV": 106, "Å²": 20.2}, "BEB_rate_coefficient_for_Maxwellian_electrons_m³_per_s": {"kT = 2 eV": {"value": 2.9e-16, "with_the_methods'_highest_and_lowest_ionisation_energies": [2.1e-16, 2.9e-16]}, "kT = 3 eV": {"value": 2.1e-15, "with_the_methods'_highest_and_lowest_ionisation_energies": [1.8e-15, 2.1e-15]}, "kT = 5 eV": {"value": 1.5e-14, "with_the_methods'_highest_and_lowest_ionisation_energies": [1.3e-14, 1.5e-14]}, "kT = 10 eV": {"value": 9.3e-14, "with_the_methods'_highest_and_lowest_ionisation_energies": [9e-14, 9.3e-14]}}, "on_G₀W₀'s_levels": {"G₀W₀_levels_[binding_eV,kinetic_eV,electrons,make-up]": [[8.5, 92.6, 6, "66% Cr 3d, 21% O 2p"], [12.7, 57.4, 2, "30% F 2p, 21% P 3s"], [14.3, 56.6, 4, "34% C 2s, 31% O 2p"], [14.6, 60.9, 2, "27% C 2s, 25% O 2p"], [14.9, 62.6, 2, "32% Cr 3d, 26% C 2s"], [16.0, 59.2, 8, "64% O 2p, 24% C 2p"], [16.0, 76.4, 4, "56% F 2p, 32% O 2p"], [16.0, 92.5, 2, "98% F 2p"], [16.4, 54.8, 12, "52% O 2p, 31% C 2p"], [17.0, 59.7, 2, "46% O 2p, 20% C 2p"], [17.6, 79.8, 4, "92% F 2p"], [18.7, 64.9, 2, "58% F 2p"], [19.2, 70.7, 8, "41% O 2p"], [19.3, 74.7, 4, "48% F 2p, 25% O 2p"], [20.0, 52.2, 2, "28% C 2s"], [22.7, 60.7, 2, "53% F 2p, 24% P 3s"], [34.9, 78.7, 10, "57% O 2s"], [38.5, 105.4, 4, "88% F 2s"], [39.9, 90.1, 2, "75% F 2s"], [53.3, 82.7, 6, "98% Cr 3p", "DFT's"], [83.3, 45.5, 2, "94% Cr 3s", "DFT's"], [283.4, 435.4, 10, "99% C 1s", "DFT's"], [525.6, 793.7, 10, "100% O 1s", "DFT's"], [675.3, 1012.8, 6, "100% F 1s", "DFT's"]], "BEB_cross_section_Å²": {"10 eV": 0.419, "12 eV": 0.971, "15 eV": 1.88, "20 eV": 5.48, "30 eV": 13.0, "50 eV": 20.6, "70 eV": 23.5, "100 eV": 24.5, "200 eV": 21.5, "500 eV": 13.7, "1000 eV": 8.63}, "its_peak": {"eV": 99, "Å²": 24.5}, "BEB_rate_coefficient_for_Maxwellian_electrons_m³_per_s": {"kT = 2 eV": 5.1e-16, "kT = 3 eV": 3.5e-15, "kT = 5 eV": 2.2e-14, "kT = 10 eV": 1.3e-13}, "agreement": "Its first level, at 8.42 eV, is within 1% of ωB97M-V's vertical ionisation energy. Its peak is 21% above that on Hartree–Fock's levels, and its rate at kT = 3 eV is 64% above theirs."}, "in_ωB97M-V": {"dipole_moment_D": 0.41, "mean_polarisability_Å³": 19.4}, "atoms_in_ωB97X-D3(BJ)_Å": "Cr 0.000 0.000 0.000; C -0.822 0.081 -1.713; O -1.315 0.129 -2.741; C 1.714 0.127 -0.819; O 2.738 0.205 -1.313; C -0.078 1.898 0.131; O -0.124 3.035 0.206; C 0.820 -0.082 1.719; O 1.309 -0.132 2.748; C 0.081 -1.899 -0.123; O 0.130 -3.036 -0.193; F -3.027 1.006 0.638; P -1.994 -0.142 0.896; F -2.918 -1.346 0.513; F -2.161 -0.232 2.450", "notes_on_the_results": {"doubts": ["The double hybrid lies 0.60 eV outside the other functionals' range for the vertical ionisation energy. Either side may be wrong, as where one determinant describes a species badly."]}, "run_times": ["ωB97X-D3(BJ) relaxations of a neutral species, with its vibrations, and its single points in four functionals and with spin–orbit coupling, and its ions at that structure, its Hartree–Fock orbitals and its dipole in small fields, in PySCF (15 atoms): 1,355 s on 16 vCPUs (AMD EPYC).", "ωB97X-D3(BJ) single points of a neutral and its cation, with the neutral's Hartree–Fock orbitals and G0W0 levels, in PySCF (15 atoms): 615 s on 16 vCPUs (AMD EPYC)."]}